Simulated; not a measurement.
{"formula": "Tb(OH)3", "space_group": "P6_3/m", "property": "lattice thermal conductivity", "of": {"temperature_K": 600}, "method": {"name": "the phonons' Boltzmann equation with three-phonon, four-phonon and isotope scattering, and wave-like tunnelling between branches, on forces from r²SCAN", "program": "Our DFT code, phono3py 4.13 and FourPhonon 1.3, with our own scripts for the force constants", "known_error": "In our tests near 300 K, some in PBEsol, crystals that were too anharmonic for this method or had imaginary modes came out at 0.3 to 4 times the measured value."}, "notes": ["Wavevectors q are in the reciprocal axes of the conventional cell.", "Our tests of these vibrations against measurement had no crystal with a partly filled 4f shell in the core.", "The remaining notes are on the crystal's structure and ground state.", "Tb is calculated as trivalent, with its 4f electrons held in the core, so their moment and levels are left out. Its PAW file is pslibrary's, regenerated with an added f projector that was set by agreement with VASP.", "Tb's filled 4f level can really lie above the anions' bands, and narrow the gap greatly.", "The gap in r²SCAN is usually too narrow, unless a real 4f level lies inside it."], "caution": "Some of these results are doubtful; see the notes after them.", "structure": {"cell": {"a": 6.28, "c": 3.556}, "sites": [["Tb", "2c", "1/3", "2/3", 0.25], ["O", "6h", 0.3951, 0.0834, 0.25], ["H", "6h", 0.2761, 0.1373, 0.25]], "relaxed_in": "r²SCAN", "starting_structure": "a measured one from the Crystallography Open Database"}, "values": {"conductivity_W_per_m_K": null}, "ground_state": {"method": "r²SCAN", "program": "our DFT code", "energy_above_hull_meV_per_atom": 0, "magnetic_order_without_4f_moments": "none"}, "notes_on_the_results": {"notes": ["The conductivity isn't settled, since at 600 K the calculated widths of its phonons are on average 96.9% of their frequencies, counting none as over 100%, and we trust this perturbation theory only up to 8%. Without four-phonon scattering, whose calculated rates are unsure once they are so high, the mean width would be 12.2%. The fitted force constants give no imaginary phonon.", "The solution itself came to 1.46 W/(m K), as a mean over directions. That and the figures below may be far off, and count as no values. In our tests, crystals that were too anharmonic mostly came out at 0.4 to 0.9 times their measured conductivities, but CuI at 4 times. The force constants were fitted to the forces in 86 randomly displaced supercells, with Born charges found by perturbation theory in our DFT code with r²SCAN.", "By direction, the solution came to 2.07 W/(m K) in the plane of a and b, and 0.24 along c.", "The heat capacity is 3.74 MJ/(m³ K). In displacements as large as classical thermal motion's, the cubic forces are 26% of the harmonic ones. The strongest bonds set that figure, which says little of a loosely held atom. Over all the modes, most of which carry little heat, the phonons' widths are on average 96.9% of their frequencies, and would be 12.2% without four-phonon scattering. Four-phonon collisions make 80% of the scattering of those that carry the heat.", "Half of the heat is carried by phonons below 56 cm⁻¹, and nine tenths below 172, in a spectrum that reaches 3801 and whose widest gap runs from 820 to 3787. Half is carried by free paths of over 2.8 nm, in modes that hold 0.11% of the heat capacity. Half is carried by phonons that are faster than 3.2 km/s, and half by those that live longer than 0.67 ps. These medians follow whichever modes still carry the heat, so more scattering can raise them. Those figures are of the mean over directions. In the worst one, half of the heat is carried by modes that hold 0.67% of the heat capacity, and the carriers' velocities have a median component that way of 2.8 km/s, and their lifetimes a median of 0.05 ps. In the best, those are 0.05%, 3.0 km/s and 1.2 ps.", "By frequency, in steps of 50 cm⁻¹ from zero, the shares of the heat are 49, 28, 10, 4, 1 and 3%, with 5% above 300. By branch, counted from the lowest at each wavevector, the first 6 carry 3, 17, 57, 3, 7 and 3%, and the other 36 together 9%.", "These are the 8 modes with the largest shares of the heat on this mesh of 539 wavevectors, each with its number of equivalent wavevectors, its frequency, speed and lifetime, and their joint share: branch 3 at q = (1/7, 0, 0), ×6, 39 cm⁻¹, 4.3 km/s, 1.8 ps, 28.4%; branch 2 at q = (1/7, 0, 0), ×6, 21 cm⁻¹, 2.3 km/s, 2.5 ps, 11.1%; branch 3 at q = (1/7, 1/7, 0), ×6, 63 cm⁻¹, 3.2 km/s, 1.1 ps, 7.7%; branch 3 at q = (2/7, 0, 0), ×6, 73 cm⁻¹, 3.4 km/s, 0.82 ps, 5.5%; branch 3 at q = (0, 0, 1/11), ×2, 49 cm⁻¹, 5.6 km/s, 0.52 ps, 5.0%; branch 3 at q = (1/7, 0, 1/11), ×12, 58 cm⁻¹, 4.6 km/s, 0.13 ps, 4.0%; branch 2 at q = (1/7, 1/7, 1/11), ×12, 46 cm⁻¹, 2.5 km/s, 0.18 ps, 1.4%; branch 3 at q = (1/7, 2/7, 0), ×6, 87 cm⁻¹, 2.5 km/s, 0.42 ps, 1.4%. The modes nearest Γ also stand for the longer waves that the mesh misses, so their shares, and those of the lowest frequencies, depend on the mesh. The four-phonon rates are sampled at random, so the lifetime and share of a mode that is scattered mostly that way can be far off.", "It would be 85% higher without four-phonon scattering, the same with one isotope of each element, and the same by relaxation times. Tunnelling between modes gives 95% of it, or 1.4 W/(m K), which is left out of the shares of the heat above. In grains of 100 nm, whose walls scatter every phonon, it is 1.46 W/(m K), or 100% as much. Of the heat in those grains, tunnelling aside, half is carried below 57 cm⁻¹ and nine tenths below 177, and the lowest three branches carry 77%. With the bulk crystal's tunnelling, the conductivity within such a grain is 2.07 W/(m K) along a, 2.07 along b and 0.24 along c. Tunnelling isn't calculated again for the mean values without four-phonon scattering, with one isotope of each element and in grains, but is held at 1.4 W/(m K).", "By the fitted force constants, the lowest optical mode at Γ is 117 cm⁻¹, moving the atoms mostly along c, with 97% of its kinetic energy on Tb; and the lowest mode of the waves that double the cell, at M, is 49 cm⁻¹, moving the atoms mostly perpendicular to c, with 77% of its kinetic energy on Tb and 22% on O.", "At 600 K its phonons are strongly damped. Heat then also shifts their frequencies, which is left out, and can change the value by a third or more. The widths and the four-phonon share may be too high, and the conductivity too low, since the crystal has stiff bonds, with phonons up to 3801 cm⁻¹, and where such bonds swing, as in a molecular ion, this method can overstate four-phonon scattering. The 4f levels of Tb, which scatter phonons and hold heat in a real crystal, are left out. Hydrogen's zero-point motion is large, and its effect on the force constants is left out. In our test, r²SCAN gave LiH 1.5 times its measured conductivity, and NaH 3 times a pressed pellet's.", "A separate calculation of its harmonic spectrum, by frozen waves, found no imaginary mode at its own wavevectors.", "The remaining notes are on the crystal's structure and ground state.", "Only estimates put some other structures of this formula higher, so one may still be lower. They rest partly on stored DFT results in VASP's r²SCAN, shifted by a fit to the scale of our DFT code's r²SCAN, and partly on a structure that a learned potential relaxed, and DFT didn't."]}, "run_times": {"this_property": ["Drawing of randomly displaced supercells: 2 s on 4 vCPUs (AMD EPYC).", "Our DFT code, r²SCAN single point, 52 runs: from 7 s (56 atoms, 4 k-points) to 19 s (56 atoms, 2×2×2 k-mesh) on 4 vCPUs (AMD EPYC), summing to 11 min.", "Our DFT code, r²SCAN single point, 38 runs (70 atoms): from 6 s (8 k-points) to 13 s (2×2×2 k-mesh) on 16 vCPUs (AMD EPYC), summing to 6.1 min.", "Our DFT code, r²SCAN DFPT permittivity and Born charges with their ground state (14 atoms, 112 k-points): 26 s on 16 vCPUs (AMD EPYC).", "phono3py and FourPhonon, phonon Boltzmann transport with three-phonon scattering and randomly sampled four-phonon processes, after a fit of force constants to given forces (14 atoms, 539 three-phonon q-points): 2.5 min on 16 vCPUs (Intel Xeon).", "Together these used 3.2 vCPU-hours."]}}